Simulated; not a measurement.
{"formula": "La2SiO5", "space_group": "P2_1/c", "property": "point defect", "of": {"defect": "As on Si's site"}, "method": {"name": "HSE06 supercell at one k-point, with the atoms held where r²SCAN left them after a search in PBEsol, and corrected for its size", "program": "VASP 6.6.1, with our DFT code for the band gap and the permittivities, and pydefect 0.10.1 for the correction", "known_error": "Twenty donors' levels were 0.13 eV from measured ones on average, but the eight deeper than 0.1 eV were 0.3 off and the worst 1.2."}, "notes": ["Charges from +1 to −3 were calculated, in a supercell of 64 atoms whose images lie 9.7 Å apart. There, at one mean-value k-point, away from Γ, VASP relaxed 17 defect structures with PBEsol, and then, with r²SCAN, the best at each charge that the defect held. A relaxation stops, often at its first step in the second functional, once it is predicted to gain under 4 meV more in the first or 8 meV in the second, and that gain is counted. One that runs out of steps may have up to 50 meV left. The size correction (after Kumagai and Oba) uses a static permittivity of 13.3 to 15.9 by axis.", "Only the nearest neighbours are listed, so longer bonds may be left out.", "The remaining notes are on the crystal's structure and ground state.", "The gap in r²SCAN is typically 20 to 30% too narrow, by our tests."], "caution": "Some of these results are doubtful; see the notes after them.", "structure": {"cell": {"a": 9.307, "b": 7.591, "c": 7.023, "beta": 108.86}, "sites": [["La", "4e", 0.0106, 0.125, 0.233], ["La", "4e", 0.3895, 0.1566, 0.0947], ["Si", "4e", 0.299, 0.5755, 0.0421], ["O", "4e", 0.112, 0.1269, 0.9531], ["O", "4e", 0.1207, 0.6313, 0.9944], ["O", "4e", 0.2916, 0.0725, 0.3674], ["O", "4e", 0.3656, 0.0372, 0.7515], ["O", "4e", 0.4087, 0.7412, 0.0529]], "relaxed_in": "r²SCAN", "starting_structure": "a calculated one from the Materials Project"}, "values": {"host_band_gap_eV": 6.24, "stable_charges": [1, -1, -3], "transition_levels": [{"charges": "+1/-1", "above_valence_band_eV": 3.57, "below_conduction_band_eV": 2.66}, {"charges": "-1/-3", "above_valence_band_eV": 4.9, "below_conduction_band_eV": 1.34}]}, "ground_state": {"method": "r²SCAN", "program": "our DFT code", "energy_above_hull_meV_per_atom": 0, "magnetic_order": "none"}, "notes_on_the_results": {"notes": ["VASP then ran HSE06 on five of the defect's structures and on the perfect cell, with the atoms held. Those are the states that were stable in r²SCAN or might become so, and the hybrid hasn't tested any other charge. The valence-band top is the perfect cell's highest level, moved by r²SCAN's step from its k-point to the true top, and the gap of 6.2 eV is HSE06's by our DFT code.", "As the Fermi level rises through the gap, the defect's charge goes from +1 to −1, then −3. (+1/−1) lies 3.57 eV above the valence-band top and 2.66 eV below the conduction-band bottom. It takes more than one electron at once (negative U), and there the charge 0 lies 0.63 eV higher. (−1/−3) lies 4.90 eV above the valence-band top and 1.34 eV below the conduction-band bottom. It takes more than one electron at once (negative U), and there the charge −2 lies 0.49 eV higher.", "Counting from the valence-band top, the study from r²SCAN's energies, in the same gap, has (+1/−1) at 3.47 eV; (−1/−3) at 4.81 eV.", "At a charge of +1, it has 4 O at 1.67 to 1.70 Å, where Si had 4 O at 1.61 to 1.65 Å. At a charge of −1, it has 3 O at 1.81 Å, where Si had 4 O at 1.61 to 1.65 Å, and lies 0.5 Å off the site, and one O atom has moved 0.8 Å away from the defect's site. At a charge of −3, it has 2 O at 1.89 Å, where Si had 4 O at 1.61 to 1.65 Å, and lies 1.0 Å off the site, and 3 O atoms have moved 0.9 to 1.0 Å away from the defect's site.", "Much of the conduction-band bottom lies on La, whose 4f levels r²SCAN misplaces, so the defect's levels are less sure than usual.", "HSE06 often makes so wide a gap too narrow, by a few tenths of an eV or, in the widest, by over 2 eV, so levels may lie further from one edge or both than is given, and one just inside the true gap may be missed.", "The remaining notes are on the crystal's structure and ground state.", "Learned potentials relaxed some other structures of this formula and put them higher, and DFT didn't calculate them, so one may still be lower."]}, "run_times": {"this_property": ["Our DFT code, r²SCAN single point (32 atoms, 24 k-points): 11 s on 4 vCPUs (AMD EPYC).", "Our DFT code, HSE06 single point with band energies (32 atoms, 12 k-points, bands at 4 k-points): 3.3 min on 16 vCPUs (AMD EPYC).", "Our DFT code, r²SCAN single point with band energies (32 atoms, 54 k-points, bands at 4 k-points): 13 s on 16 vCPUs (Intel Xeon).", "Our DFT code, r²SCAN DFPT Γ-point phonons, permittivity and Born charges with their ground state (32 atoms, 24 k-points, further k-points of its own for the field's response): 65 s on 16 vCPUs (AMD EPYC).", "pydefect, finite-size charge corrections, 22 runs: 2 to 4 s each on 4 vCPUs, summing to 54 s.", "Its runs, timed or not, include those on the perfect crystal, and the semilocal search for the defect's structures."]}}